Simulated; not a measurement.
{"formula": "CrF4", "space_group": "P4_2/mnm", "property": "altermagnetism and spin splitting", "method": {"name": "r²SCAN+U+rVV10 (U = 1 eV on Cr)", "program": "dft", "known_error": "Its classing of a given order agreed with a second analysis for all 137 antiferromagnets in our tests, so it is as sure as the calculated order and structure."}, "notes": ["The remaining notes are on the crystal's structure and ground state.", "A real form can lie above another if it is made at high pressure or temperature. DFT can also misrank two forms, as r²SCAN puts rutile above anatase, and hcp Co above bcc.", "In our tests on five chlorides and bromides, the gap in r²SCAN with a U was up to 1.5 eV too narrow. We have tested no fluoride, whose gap may be several eV too narrow.", "r²SCAN+U+rVV10 can choose the wrong magnetic order, or give one to a crystal that really has none."], "caution": "The crystal's structure or ground state is in some doubt; see the notes after the results.", "values": {"is_altermagnet": false, "largest_spin_moment_within_a_sphere_μB": 1.55, "best_other_order_less_best_altermagnet_meV_per_magnetic_atom": -14}, "structure": {"cell": {"a": 7.936, "c": 3.78}, "sites": [["Cr", "4f", 0.1388, 0.1388, 0], ["F", "4g", 0.1029, 0.8971, 0], ["F", "4g", 0.3695, 0.6305, 0], ["F", "8i", 0.1122, 0.3511, 0]], "relaxed_in": "r²SCAN+U+rVV10 (U = 1 eV on Cr)", "starting_structure": "a calculated one from the Materials Project"}, "ground_state": {"method": "r²SCAN+U+rVV10", "program": "dft", "energy_above_hull_meV_per_atom": 10, "magnetic_order": "antiferromagnetic"}, "notes_on_the_results": {"notes": ["In the calculated order, spins are opposed in all of the Cr–Cr pairs at 3.12 Å and in all at 3.78 Å. The real crystal's pattern can be another.", "It isn't an altermagnet, since a translation takes one spin's atoms to the other's, which makes the two spins' bands the same at every k-point. Of the orders that were searched, the best altermagnet lies 14 meV per Cr higher. That compares the best order of each sort on the structure and k-points of the search's rougher runs, and so leaves out what each gains by relaxing.", "The remaining notes are on the crystal's structure and ground state.", "The crystal lies 10 meV per atom above another structure of this formula, a measured one (COD 1535142) in space group C2/c."]}}